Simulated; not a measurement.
{"series": "Core levels after adsorption of Hacac on monoclinic ZrO₂(-111)", "what_changes": "how the surface is ended", "about": "These values are gathered from the members' own records, and the series may have further members that aren't given here. A pair of members is compared in the methods that have both. The methods disagree on it if two put it in opposite orders, each by more than any stated margin, and it's otherwise too close to tell if one is within that margin. Signs are counted likewise. A percentage is null where the mean size is within the margin. Agreement between methods doesn't show that they're right.", "quantities": [{"quantity": "O 1s binding energy from the clean face's vacuum level, in eV", "methods_and_checks": ["Plane-wave PAW DFT in VASP 6.6.1, as the difference of total energies with and without a core hole, corrected on a surface for the hole's periodic images. Each functional takes the same structure, which r²SCAN+rVV10 in our DFT code relaxed, mostly from a learned potential's proposal. Each element's binding energies are tied to one measured line, so the functionals' agreement on their size shows little, and it's their changes between members that test them. The runs have a frozen core, and on our test molecules r²SCAN's 2p shifts of Al, Si, P and S were on average 6 to 7% larger than all-electron PySCF's, by up to 0.6 eV, and some metals' were off by as large a share or more. A small shift whose initial- and final-state parts nearly cancel can be off by a larger one. A member with unlike atoms of an element gives the sort that its note names. Unless the quantity names an element, that atom can be of another element from one member to the next, as the one that binds comes first. Outside metals each face has its own zero, its vacuum level, so a change of binding energy between faces includes that of their potentials, and spectra wouldn't show it as it stands. Members can differ in their site and coverage, and their own records have the known errors."], "members": [{"member": "bare monoclinic ZrO₂(-111)", "note": "1s of O in Hacac, bonded to C, and to Zr of the surface; its sort is unchecked against measurements", "r²SCAN": 535.95, "HSE06": 535.88, "PBEsol": 536.09}, {"member": "hydroxylated monoclinic ZrO₂(-111), with 4.5 bridging OH per nm²", "note": "1s of O in Hacac, bonded to C, and to Zr of the surface; its sort is unchecked against measurements", "r²SCAN": 535.94, "HSE06": 535.92, "PBEsol": 536.06}], "agreement": {"margin": 0.1, "all methods": {"on_each_member's_sign": {"agree": 2, "disagree": 0}, "on_each_pair's_order": {"agree": 0, "disagree": 0, "too_close_to_tell": 1}}, "HSE06 against r²SCAN": {"on_each_member's_sign": {"agree": 2, "disagree": 0}, "on_each_pair's_order": {"agree": 0, "disagree": 0, "too_close_to_tell": 1}, "mean_difference": -0.045, "mean_absolute_difference_as_percent_of_the_mean_size": 0.0, "mean_absolute_difference_in_changes_between_members_as_percent_of_their_mean_size": null}, "PBEsol against r²SCAN": {"on_each_member's_sign": {"agree": 2, "disagree": 0}, "on_each_pair's_order": {"agree": 0, "disagree": 0, "too_close_to_tell": 1}, "mean_difference": 0.13, "mean_absolute_difference_as_percent_of_the_mean_size": 0.0, "mean_absolute_difference_in_changes_between_members_as_percent_of_their_mean_size": null}}}, {"quantity": "shift from free Hacac's O bonded to C, in eV", "methods_and_checks": ["Plane-wave PAW DFT in VASP 6.6.1, as the difference of total energies with and without a core hole, corrected on a surface for the hole's periodic images. Each functional takes the same structure, which r²SCAN+rVV10 in our DFT code relaxed, mostly from a learned potential's proposal. Each element's binding energies are tied to one measured line, so the functionals' agreement on their size shows little, and it's their changes between members that test them. The runs have a frozen core, and on our test molecules r²SCAN's 2p shifts of Al, Si, P and S were on average 6 to 7% larger than all-electron PySCF's, by up to 0.6 eV, and some metals' were off by as large a share or more. A small shift whose initial- and final-state parts nearly cancel can be off by a larger one. A member with unlike atoms of an element gives the sort that its note names. Unless the quantity names an element, that atom can be of another element from one member to the next, as the one that binds comes first. Outside metals each face has its own zero, its vacuum level, so a change of binding energy between faces includes that of their potentials, and spectra wouldn't show it as it stands. Members can differ in their site and coverage, and their own records have the known errors."], "members": [{"member": "bare monoclinic ZrO₂(-111)", "note": "1s of O in Hacac, bonded to C, and to Zr of the surface; counted from free Hacac's O bonded to C; its sort is unchecked against measurements", "HSE06": -1.31, "PBEsol": -1.24}, {"member": "hydroxylated monoclinic ZrO₂(-111), with 4.5 bridging OH per nm²", "note": "1s of O in Hacac, bonded to C, and to Zr of the surface; counted from free Hacac's O bonded to C; its sort is unchecked against measurements"}]}, {"quantity": "C 1s binding energy from the clean face's vacuum level, in eV", "methods_and_checks": ["Plane-wave PAW DFT in VASP 6.6.1, as the difference of total energies with and without a core hole, corrected on a surface for the hole's periodic images. Each functional takes the same structure, which r²SCAN+rVV10 in our DFT code relaxed, mostly from a learned potential's proposal. Each element's binding energies are tied to one measured line, so the functionals' agreement on their size shows little, and it's their changes between members that test them. The runs have a frozen core, and on our test molecules r²SCAN's 2p shifts of Al, Si, P and S were on average 6 to 7% larger than all-electron PySCF's, by up to 0.6 eV, and some metals' were off by as large a share or more. A small shift whose initial- and final-state parts nearly cancel can be off by a larger one. A member with unlike atoms of an element gives the sort that its note names. Unless the quantity names an element, that atom can be of another element from one member to the next, as the one that binds comes first. Outside metals each face has its own zero, its vacuum level, so a change of binding energy between faces includes that of their potentials, and spectra wouldn't show it as it stands. Members can differ in their site and coverage, and their own records have the known errors."], "members": [{"member": "bare monoclinic ZrO₂(-111)", "note": "1s of C in Hacac, bonded to O and 2 C, and to O of the surface; its sort is unchecked against measurements", "r²SCAN": 292.94, "HSE06": 293.1, "PBEsol": 292.95}, {"member": "hydroxylated monoclinic ZrO₂(-111), with 4.5 bridging OH per nm²", "note": "1s of C in Hacac, bonded to O and 2 C, and to O of the surface; its sort is unchecked against measurements", "r²SCAN": 292.89, "HSE06": 293.06, "PBEsol": 292.87}], "agreement": {"margin": 0.1, "all methods": {"on_each_member's_sign": {"agree": 2, "disagree": 0}, "on_each_pair's_order": {"agree": 0, "disagree": 0, "too_close_to_tell": 1}}, "HSE06 against r²SCAN": {"on_each_member's_sign": {"agree": 2, "disagree": 0}, "on_each_pair's_order": {"agree": 0, "disagree": 0, "too_close_to_tell": 1}, "mean_difference": 0.165, "mean_absolute_difference_as_percent_of_the_mean_size": 0.1, "mean_absolute_difference_in_changes_between_members_as_percent_of_their_mean_size": null}, "PBEsol against r²SCAN": {"on_each_member's_sign": {"agree": 2, "disagree": 0}, "on_each_pair's_order": {"agree": 0, "disagree": 0, "too_close_to_tell": 1}, "mean_difference": -0.005, "mean_absolute_difference_as_percent_of_the_mean_size": 0.0, "mean_absolute_difference_in_changes_between_members_as_percent_of_their_mean_size": null}}}, {"quantity": "shift from free Hacac's C bonded to O and 2 C, in eV", "methods_and_checks": ["Plane-wave PAW DFT in VASP 6.6.1, as the difference of total energies with and without a core hole, corrected on a surface for the hole's periodic images. Each functional takes the same structure, which r²SCAN+rVV10 in our DFT code relaxed, mostly from a learned potential's proposal. Each element's binding energies are tied to one measured line, so the functionals' agreement on their size shows little, and it's their changes between members that test them. The runs have a frozen core, and on our test molecules r²SCAN's 2p shifts of Al, Si, P and S were on average 6 to 7% larger than all-electron PySCF's, by up to 0.6 eV, and some metals' were off by as large a share or more. A small shift whose initial- and final-state parts nearly cancel can be off by a larger one. A member with unlike atoms of an element gives the sort that its note names. Unless the quantity names an element, that atom can be of another element from one member to the next, as the one that binds comes first. Outside metals each face has its own zero, its vacuum level, so a change of binding energy between faces includes that of their potentials, and spectra wouldn't show it as it stands. Members can differ in their site and coverage, and their own records have the known errors."], "members": [{"member": "bare monoclinic ZrO₂(-111)", "note": "1s of C in Hacac, bonded to O and 2 C, and to O of the surface; counted from free Hacac's C bonded to O and 2 C (the one at 292.87 eV in r²SCAN, 1.31, 1.38 and 1.49 Å from its heavy neighbours); its sort is unchecked against measurements", "r²SCAN": 0.07, "HSE06": 0.09, "PBEsol": 0.09}, {"member": "hydroxylated monoclinic ZrO₂(-111), with 4.5 bridging OH per nm²", "note": "1s of C in Hacac, bonded to O and 2 C, and to O of the surface; counted from free Hacac's C bonded to O and 2 C (the one at 292.87 eV in r²SCAN, 1.25, 1.43 and 1.50 Å from its heavy neighbours); its sort is unchecked against measurements", "r²SCAN": 0.02, "HSE06": -0.01, "PBEsol": 0.03}], "agreement": {"margin": 0.1, "all methods": {"on_each_member's_sign": {"agree": 0, "disagree": 0, "too_close_to_tell": 2}, "on_each_pair's_order": {"agree": 0, "disagree": 0, "too_close_to_tell": 1}}, "HSE06 against r²SCAN": {"on_each_member's_sign": {"agree": 0, "disagree": 0, "too_close_to_tell": 2}, "on_each_pair's_order": {"agree": 0, "disagree": 0, "too_close_to_tell": 1}, "mean_difference": -0.005, "mean_absolute_difference_as_percent_of_the_mean_size": null, "mean_absolute_difference_in_changes_between_members_as_percent_of_their_mean_size": null}, "PBEsol against r²SCAN": {"on_each_member's_sign": {"agree": 0, "disagree": 0, "too_close_to_tell": 2}, "on_each_pair's_order": {"agree": 0, "disagree": 0, "too_close_to_tell": 1}, "mean_difference": 0.015, "mean_absolute_difference_as_percent_of_the_mean_size": null, "mean_absolute_difference_in_changes_between_members_as_percent_of_their_mean_size": null}}}, {"quantity": "shift from free Hacac's O bonded to H and C, in eV", "methods_and_checks": ["Plane-wave PAW DFT in VASP 6.6.1, as the difference of total energies with and without a core hole, corrected on a surface for the hole's periodic images. Each functional takes the same structure, which r²SCAN+rVV10 in our DFT code relaxed, mostly from a learned potential's proposal. Each element's binding energies are tied to one measured line, so the functionals' agreement on their size shows little, and it's their changes between members that test them. The runs have a frozen core, and on our test molecules r²SCAN's 2p shifts of Al, Si, P and S were on average 6 to 7% larger than all-electron PySCF's, by up to 0.6 eV, and some metals' were off by as large a share or more. A small shift whose initial- and final-state parts nearly cancel can be off by a larger one. A member with unlike atoms of an element gives the sort that its note names. Unless the quantity names an element, that atom can be of another element from one member to the next, as the one that binds comes first. Outside metals each face has its own zero, its vacuum level, so a change of binding energy between faces includes that of their potentials, and spectra wouldn't show it as it stands. Members can differ in their site and coverage, and their own records have the known errors."], "members": [{"member": "bare monoclinic ZrO₂(-111)", "note": "1s of O in Hacac, bonded to H and C, and to Zr of the surface; counted from free Hacac's O bonded to H and C; its sort is unchecked against measurements", "r²SCAN": -0.91, "HSE06": -0.84, "PBEsol": -0.89}, {"member": "hydroxylated monoclinic ZrO₂(-111), with 4.5 bridging OH per nm²", "note": "1s of O in Hacac, bonded to H and C, and to Zr of the surface; counted from free Hacac's O bonded to H and C; its sort is unchecked against measurements", "r²SCAN": -1.0, "HSE06": -1.0, "PBEsol": -1.04}], "agreement": {"margin": 0.1, "all methods": {"on_each_member's_sign": {"agree": 2, "disagree": 0}, "on_each_pair's_order": {"agree": 0, "disagree": 0, "too_close_to_tell": 1}}, "HSE06 against r²SCAN": {"on_each_member's_sign": {"agree": 2, "disagree": 0}, "on_each_pair's_order": {"agree": 0, "disagree": 0, "too_close_to_tell": 1}, "mean_difference": 0.035, "mean_absolute_difference_as_percent_of_the_mean_size": 3.7, "mean_absolute_difference_in_changes_between_members_as_percent_of_their_mean_size": null}, "PBEsol against r²SCAN": {"on_each_member's_sign": {"agree": 2, "disagree": 0}, "on_each_pair's_order": {"agree": 0, "disagree": 0, "too_close_to_tell": 1}, "mean_difference": -0.01, "mean_absolute_difference_as_percent_of_the_mean_size": 3.1, "mean_absolute_difference_in_changes_between_members_as_percent_of_their_mean_size": null}}}, {"quantity": "shift from free Hacac's C bonded to H and 2 C, in eV", "methods_and_checks": ["Plane-wave PAW DFT in VASP 6.6.1, as the difference of total energies with and without a core hole, corrected on a surface for the hole's periodic images. Each functional takes the same structure, which r²SCAN+rVV10 in our DFT code relaxed, mostly from a learned potential's proposal. Each element's binding energies are tied to one measured line, so the functionals' agreement on their size shows little, and it's their changes between members that test them. The runs have a frozen core, and on our test molecules r²SCAN's 2p shifts of Al, Si, P and S were on average 6 to 7% larger than all-electron PySCF's, by up to 0.6 eV, and some metals' were off by as large a share or more. A small shift whose initial- and final-state parts nearly cancel can be off by a larger one. A member with unlike atoms of an element gives the sort that its note names. Unless the quantity names an element, that atom can be of another element from one member to the next, as the one that binds comes first. Outside metals each face has its own zero, its vacuum level, so a change of binding energy between faces includes that of their potentials, and spectra wouldn't show it as it stands. Members can differ in their site and coverage, and their own records have the known errors."], "members": [{"member": "bare monoclinic ZrO₂(-111)", "note": "1s of C in Hacac, bonded to H and 2 C; counted from free Hacac's C bonded to H and 2 C; its sort is unchecked against measurements", "r²SCAN": -1.49, "HSE06": -1.48, "PBEsol": -1.45}, {"member": "hydroxylated monoclinic ZrO₂(-111), with 4.5 bridging OH per nm²", "note": "1s of C in Hacac, bonded to H and 2 C; counted from free Hacac's C bonded to H and 2 C; its sort is unchecked against measurements", "r²SCAN": -0.94, "HSE06": -0.87, "PBEsol": -0.95}], "agreement": {"margin": 0.1, "all methods": {"on_each_member's_sign": {"agree": 2, "disagree": 0}, "on_each_pair's_order": {"agree": 1, "disagree": 0}}, "HSE06 against r²SCAN": {"on_each_member's_sign": {"agree": 2, "disagree": 0}, "on_each_pair's_order": {"agree": 1, "disagree": 0}, "mean_difference": 0.04, "mean_absolute_difference_as_percent_of_the_mean_size": 3.3, "mean_absolute_difference_in_changes_between_members_as_percent_of_their_mean_size": 10.9}, "PBEsol against r²SCAN": {"on_each_member's_sign": {"agree": 2, "disagree": 0}, "on_each_pair's_order": {"agree": 1, "disagree": 0}, "mean_difference": 0.015, "mean_absolute_difference_as_percent_of_the_mean_size": 2.1, "mean_absolute_difference_in_changes_between_members_as_percent_of_their_mean_size": 9.1}}}, {"quantity": "shift from free Hacac's C bonded to 3 H and C, in eV", "methods_and_checks": ["Plane-wave PAW DFT in VASP 6.6.1, as the difference of total energies with and without a core hole, corrected on a surface for the hole's periodic images. Each functional takes the same structure, which r²SCAN+rVV10 in our DFT code relaxed, mostly from a learned potential's proposal. Each element's binding energies are tied to one measured line, so the functionals' agreement on their size shows little, and it's their changes between members that test them. The runs have a frozen core, and on our test molecules r²SCAN's 2p shifts of Al, Si, P and S were on average 6 to 7% larger than all-electron PySCF's, by up to 0.6 eV, and some metals' were off by as large a share or more. A small shift whose initial- and final-state parts nearly cancel can be off by a larger one. A member with unlike atoms of an element gives the sort that its note names. Unless the quantity names an element, that atom can be of another element from one member to the next, as the one that binds comes first. Outside metals each face has its own zero, its vacuum level, so a change of binding energy between faces includes that of their potentials, and spectra wouldn't show it as it stands. Members can differ in their site and coverage, and their own records have the known errors."], "members": [{"member": "bare monoclinic ZrO₂(-111)", "note": "1s of C in Hacac, bonded to 3 H and C; counted from free Hacac's C bonded to 3 H and C (the one at 290.88 eV in r²SCAN, 1.50 Å from its heavy neighbour); its sort is unchecked against measurements. Of its like atoms that share a line, only the one with the hole gives the shift. They differ in the gas, so a step to another member can include a change of atom.", "r²SCAN": -1.05, "HSE06": -1.09, "PBEsol": -1.05}, {"member": "hydroxylated monoclinic ZrO₂(-111), with 4.5 bridging OH per nm²", "note": "1s of C in Hacac, bonded to 3 H and C; counted from free Hacac's C bonded to 3 H and C (the one at 290.88 eV in r²SCAN, 1.50 Å from its heavy neighbour); its sort is unchecked against measurements. Of its like atoms that share a line, only the one with the hole gives the shift. They differ in the gas, so a step to another member can include a change of atom.", "r²SCAN": -1.13, "HSE06": -1.15, "PBEsol": -1.14}], "agreement": {"margin": 0.1, "all methods": {"on_each_member's_sign": {"agree": 2, "disagree": 0}, "on_each_pair's_order": {"agree": 0, "disagree": 0, "too_close_to_tell": 1}}, "HSE06 against r²SCAN": {"on_each_member's_sign": {"agree": 2, "disagree": 0}, "on_each_pair's_order": {"agree": 0, "disagree": 0, "too_close_to_tell": 1}, "mean_difference": -0.03, "mean_absolute_difference_as_percent_of_the_mean_size": 2.8, "mean_absolute_difference_in_changes_between_members_as_percent_of_their_mean_size": null}, "PBEsol against r²SCAN": {"on_each_member's_sign": {"agree": 2, "disagree": 0}, "on_each_pair's_order": {"agree": 0, "disagree": 0, "too_close_to_tell": 1}, "mean_difference": -0.005, "mean_absolute_difference_as_percent_of_the_mean_size": 0.5, "mean_absolute_difference_in_changes_between_members_as_percent_of_their_mean_size": null}}}, {"quantity": "shift from the substrate's own line, of a surface atom that the species has changed, in eV", "methods_and_checks": ["Plane-wave PAW DFT in VASP 6.6.1, as the difference of total energies with and without a core hole, corrected on a surface for the hole's periodic images. Each functional takes the same structure, which r²SCAN+rVV10 in our DFT code relaxed, mostly from a learned potential's proposal. Each element's binding energies are tied to one measured line, so the functionals' agreement on their size shows little, and it's their changes between members that test them. The runs have a frozen core, and on our test molecules r²SCAN's 2p shifts of Al, Si, P and S were on average 6 to 7% larger than all-electron PySCF's, by up to 0.6 eV, and some metals' were off by as large a share or more. A small shift whose initial- and final-state parts nearly cancel can be off by a larger one. A member with unlike atoms of an element gives the sort that its note names. Unless the quantity names an element, that atom can be of another element from one member to the next, as the one that binds comes first. Outside metals each face has its own zero, its vacuum level, so a change of binding energy between faces includes that of their potentials, and spectra wouldn't show it as it stands. Members can differ in their site and coverage, and their own records have the known errors."], "members": [{"member": "bare monoclinic ZrO₂(-111)", "note": "3d5/2 of surface Zr bonded to 6 O, and to O of the species; its sort is unchecked against measurements", "r²SCAN": 0.05, "HSE06": 0.06, "PBEsol": 0.03}, {"member": "hydroxylated monoclinic ZrO₂(-111), with 4.5 bridging OH per nm²", "note": "3d5/2 of surface Zr bonded to 6 O, and to O of the species; its sort is unchecked against measurements", "r²SCAN": -0.24, "HSE06": -0.24, "PBEsol": -0.21}], "agreement": {"margin": 0.1, "all methods": {"on_each_member's_sign": {"agree": 1, "disagree": 0, "too_close_to_tell": 1}, "on_each_pair's_order": {"agree": 1, "disagree": 0}}, "HSE06 against r²SCAN": {"on_each_member's_sign": {"agree": 1, "disagree": 0, "too_close_to_tell": 1}, "on_each_pair's_order": {"agree": 1, "disagree": 0}, "mean_difference": 0.005, "mean_absolute_difference_as_percent_of_the_mean_size": 3.4, "mean_absolute_difference_in_changes_between_members_as_percent_of_their_mean_size": 3.4}, "PBEsol against r²SCAN": {"on_each_member's_sign": {"agree": 1, "disagree": 0, "too_close_to_tell": 1}, "on_each_pair's_order": {"agree": 1, "disagree": 0}, "mean_difference": 0.005, "mean_absolute_difference_as_percent_of_the_mean_size": 17.2, "mean_absolute_difference_in_changes_between_members_as_percent_of_their_mean_size": 17.2}}}]}